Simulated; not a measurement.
{"formula": "Ba2InNbO6", "space_group": "P4/mmm", "property": "Bader charges", "method": {"name": "r²SCAN, with Bader's analysis of the density", "program": "our DFT code", "known_error": "In our tests on over 100 crystals, our DFT code's and VASP's mean charges of an element differed by 0.01 e in the median, and by about 0.3 e at most, in perchlorates, where our DFT code's match a calculation with all the electrons."}, "notes": ["Sites are numbered by element in the order of the structure's list, and are given only where an element's atoms differ by 0.05 e or more.", "A Bader charge is not an oxidation state: in a salt it's usually smaller, and in an alloy it also counts how the atoms share the space.", "Our own script averages the atoms' charges, and gives any maximum of the density on a bond between two like atoms of a non-metal or metalloid to those atoms.", "The remaining notes are on the crystal's structure and ground state.", "The gap of an oxide of Zn, Cd, In or tetravalent Sn in r²SCAN is often half the real one."], "values": {"mean_charges_e": {"Ba": 1.59, "In": 1.96, "Nb": 2.84, "O": -1.33}, "charges_of_unlike_sites_e": {"O1": -1.31, "O2": -1.39, "O3": -1.3}, "mean_basin_volumes_Å3": {"Ba": 22.2, "In": 10.8, "Nb": 9.2, "O": 13.4}}, "structure": {"cell": {"a": 4.141, "c": 8.43}, "sites": [["Ba", "2g", 0, 0, 0.2321], ["In", "1c", 0.5, 0.5, 0], ["Nb", "1d", 0.5, 0.5, 0.5], ["O", "2e", 0, 0.5, 0.5], ["O", "2f", 0, 0.5, 0], ["O", "2h", 0.5, 0.5, 0.2712]], "relaxed_in": "r²SCAN", "starting_structure": "a calculated one from the Alexandria database"}, "ground_state": {"method": "r²SCAN", "program": "our DFT code", "energy_above_hull_meV_per_atom": 64, "magnetic_order": "none"}, "notes_on_the_results": {"notes": ["The remaining notes are on the crystal's structure and ground state.", "The crystal lies 64 meV per atom above another structure of this formula, one from the Materials Project in space group Fm-3m."]}, "run_times": {"this_property": ["Our DFT code, r²SCAN single point with Bader charges (10 atoms, 294 k-points): 12 s on 4 vCPUs (AMD EPYC)."]}}